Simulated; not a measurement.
{"formula": "Fe9Rh7", "space_group": "Pm-3m", "property": "magnetic moments under pressure", "method": {"name": "r²SCAN, from cells of slightly less and more volume with the shape and atoms relaxed, at 0 K", "program": "dft", "known_error": "In our tests of r²SCAN on three strongly magnetic metals, the net moment's fall with pressure was within 12% of the measured one in two of them, but three times too small in YFe₂, and in 29 crystals whose d ln m/d ln V was 1 or more, another meta-GGA found no magnetic order in half, and typically differed by a factor of two in the rest."}, "notes": ["The remaining notes are on the crystal's structure and ground state.", "r²SCAN can give a metal moments that are too large, or that the real one lacks, and can choose the wrong order."], "caution": "The crystal's structure or ground state is in some doubt; see the notes after the results.", "structure": {"cell": {"a": 5.96}, "sites": [["Fe", "1a", 0, 0, 0], ["Fe", "8g", 0.2473, 0.2473, 0.2473], ["Rh", "1b", 0.5, 0.5, 0.5], ["Rh", "3c", 0, 0.5, 0.5], ["Rh", "3d", 0.5, 0, 0]], "relaxed_in": "r²SCAN", "starting_structure": "a guess, made by putting other elements into another crystal's structure, and relaxing or resizing it with learned potentials"}, "values": {"log_moment_slope_with_log_volume": 0.38, "hydrostatic_bulk_modulus_GPa": 203}, "ground_state": {"method": "r²SCAN", "program": "dft", "energy_above_hull_meV_per_atom": 0, "magnetic_order": "ferromagnetic"}, "notes_on_the_results": {"notes": ["With 2% less and more volume (steps of 0.02 in ln V), and the shape and atoms relaxed, in the same magnetic order, the pressure changes by +4.31 and −3.81 GPa, which is a bulk modulus of 203 GPa.", "The integral of the spin density's size, which is 2.42 μB per atom, changes by −0.67% when squeezed and by +0.84% when stretched, so d ln m/d ln V is 0.38. The net moment changes by −0.185 and +0.268 μB per formula unit.", "The remaining notes are on the crystal's structure and ground state.", "The ground state leaves out spin–orbit coupling, which is strong on Rh, and can change or remove the moments, and with them the order and any gap."]}, "run_times": {"this_property": ["r²SCAN relaxation in a fixed cell, 3 runs (16 atoms, 500 k-points, spin-polarised, 3 steps): 19 to 23 s each on 16 vCPUs (AMD EPYC), summing to 65 s."]}}